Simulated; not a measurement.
{"formula": "YRuRhGa2", "space_group": "I-4m2", "property": "plasma frequency and Fermi velocity", "method": {"name": "r²SCAN", "program": "The DFT code and BoltzTraP2 26.3.1", "known_error": "In our tests on 28 metals, its plasma frequencies missed the measured ones by 13% in the median and were mostly too high, most of all in the magnets Fe and FeSn, at 1.7 and 2.6 times the measured."}, "notes": ["BoltzTraP2 interpolated the bands from 528 irreducible k-points. The sums over the Fermi surface are at 300 K, without spin–orbit coupling. The plasma frequency is Drude's, unscreened. All electrons are taken to have one mean free path λ, which isn't calculated. Correlations that make electrons heavier are left out."], "values": {"plasma_frequency_eV": 2.39, "rms_fermi_velocity_1e5_m_per_s": 4.03, "resistivity_times_mean_free_path_1e-16_ohm_m2": 36.8, "lowest_plasma_frequency_eV": 1.94, "highest_plasma_frequency_eV": 2.58, "resistivity_times_mean_free_path_along_best_axis_1e-16_ohm_m2": 30.6, "resistivity_times_mean_free_path_along_worst_axis_1e-16_ohm_m2": 62.0}, "structure": {"cell": {"a": 4.34, "c": 9.439}, "sites": [["Y", "2a", 0, 0, 0], ["Ru", "2c", 0, 0.5, 0.25], ["Rh", "2d", 0, 0.5, 0.75], ["Ga", "4e", 0, 0, 0.3664]], "relaxed_in": "r²SCAN", "starting_structure": "a calculated one from the Alexandria database"}, "ground_state": {"method": "r²SCAN", "program": "dft", "energy_above_hull_meV_per_atom": 24, "magnetic_order": "none"}, "notes_on_the_results": {"notes": ["The plasma frequency is 2.58 eV in the ab plane and 1.94 along c, with a root mean square of 2.39. On their own k-mesh, these sums have 0.24 states per eV and atom at the Fermi level.", "The resistivity times λ is 30.6 × 10⁻¹⁶ Ω m² in the ab plane and 62.0 along c, with a harmonic mean of 36.8."]}, "run_times": {"this_property": ["r²SCAN single point with band energies, 4 runs (5 atoms, 600 k-points): from 14 s (bands at 89 k-points) to 32 s (bands at 320 k-points) on 4 vCPUs (AMD EPYC), summing to 95 s.", "r²SCAN single point with band energies (5 atoms, 600 k-points, bands at 528 k-points): 11 s on 16 vCPUs (AMD EPYC).", "BoltzTraP2, band interpolation and Boltzmann transport, 3 runs (5 atoms, 5 bands): from 5 s (89 irreducible k-points) to 6 s (528 irreducible k-points) on 4 vCPUs (Intel Xeon), summing to 17 s.", "Together these used 10 vCPU-minutes."]}}